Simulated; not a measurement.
{"material": "amorphous SiO₂/largely crystalline HfO₂ with an oxide layer of Pr", "family": "dipole layers between amorphous silica and largely crystalline hafnia", "design": {"dopant": "Pr", "codopant": null, "share": 50}, "added_cations_1e14_per_cm2": {"Pr": 7.26}, "method": "Learned potentials made this structure. NEP89 quenched the two films, and PET-MAD relaxed them, and then, with every mass set to 25 u, melted the middle of the stack at 5000 K, held it at 3200 K for 4.5 ps, cooled it to 1400 K in 9 ps and then to 100 K, and relaxed it. r²SCAN in our DFT code at 500 eV (PAW, Γ point, dipole correction) then relaxed it for up to 12 steps, towards 0.12 eV/Å. Atoms tagged 0 stayed where the potentials put them, and those tagged 2 moved as one body. The undoped stacks' and crystalline oxides' values were calculated beforehand in our DFT code, with the same PAW files. A threshold shift is the vacuum step of a blank, which is the same stack with a layer of HfO₂, less this stack's. The learned potential is poor for open 4f shells, so it melted La in place of Pr, and only the DFT relaxation tells the two apart. There Pr is trivalent, with its 4f electrons held in the core, so their levels are left out of the gap.", "check_against_measurements": "This method missed its check: for six elements, differences between mean shifts were 0.32 V off, where 0.25 was allowed and predicting no change gives 0.44. That supports a large change's direction, and not its size. The other quantities are unchecked. No measured shift was compared for Pr.", "limits": "There is no silicon channel, gate metal or fixed charge, and the layer was put at the interface by hand. The potentials have no explicit long-range electrostatics. PET-MAD's energies favour large dipoles more than r²SCAN's do, so it probably exaggerates differences between layers. The slab's free faces can set its gap. The melt's height is fixed by an assumed volume for each oxide, which the added thickness mostly repeats.", "note": "This is one small glass. Its step scatters from glass to glass by 0.6 to 1.2 V, depending on the layer, so only the mean of many is a prediction. A state's shares are as our DFT code divides it among the atoms, and another division would give other shares.", "caution": "Some of these results are doubtful; see the notes after them.", "zero_of_the_shifts": "The blank only adds HfO₂ to HfO₂, which should shift nothing, yet its vacuum step lies 0.26 ± 0.05 V from that of the stack with no layer, for an unknown cause. So the zero of these shifts is unsure by about that much, and those from the blank were mostly more negative than the measured ones.", "threshold_shift_of_all_cells_V": {"mean": -0.682, "standard_error": 0.071, "cells": 128, "mean_from_the_stack_with_no_layer": -0.417}, "r2SCAN": {"vacuum_step_hafnia_less_silica_eV": -1.169, "slab_gap_eV": 4.473, "highest_filled_state_shares": {"O": 0.95, "Si": 0.0, "Hf": 0.04, "Pr": 0.0}, "lowest_empty_state_shares": {"O": 0.56, "Si": 0.02, "Hf": 0.27, "Pr": 0.14}, "threshold_shift_V": -0.737, "largest_force_left_eV_per_angstrom": 0.068, "dopants": {"Pr": {"effective_coordination_number": 5.41, "oxygen_bond_angstrom": 2.415, "share_of_its_oxygens_on_Si": 0.6, "share_of_its_oxygens_on_Hf": 0.57}}, "Si_O_Si_bridges": 38, "oxygens_on_one_Si": 20, "O_O_bonds": 0}, "structure_from_the_learned_potentials": {"cell_angstrom": [10.5, 10.5, 30.0], "elements": "O O O O O Si O Si O O O O Si O Si O Si O Si O O O O Si O Si Si Si O Si O O O Si O Si Si O Si Si O O Si O O Si O Si O O O O O O O Si Si O O O O Si O O O O O O Si O O Si O Hf O O O O Hf Hf O O Hf O O Hf O O Hf O Hf O O O O O Hf O Hf O O O O O O O Hf O O O Hf Hf Hf O O Hf O Hf Hf O O O Hf Hf Hf O O O O O O Hf Hf Hf O O Hf O O O O O O Hf O Pr Pr Pr O Pr O O O Pr O O O O Pr O O Pr O Pr", "tags": "00010111010101100110000000010110111000000010110111001100010111111011110112222121121122112121222212112222122121122112121222111122211211121111121211111111111111111111", "positions_angstrom": [[1.98, 3.914, 8.124], [7.871, 2.614, 8.242], [5.545, 5.747, 6.746], [5.416, 8.197, 10.665], [4.013, 0.08, 6.166], [3.216, 3.884, 15.324], [3.798, 6.111, 9.972], [8.498, 1.823, 14.794], [9.98, 6.447, 5.364], [6.973, 1.466, 14.594], [4.756, 4.007, 8.514], [3.162, 2.308, 14.803], [0.583, 4.335, 8.854], [7.252, 9.857, 9.564], [2.881, 2.103, 11.547], [0.914, 9.46, 9.104], [7.845, 2.907, 6.627], [1.864, 4.362, 16.098], [2.303, 10.148, 9.615], [8.814, 4.104, 6.106], [8.344, 1.584, 5.792], [6.611, 7.559, 8.423], [1.002, 4.284, 5.71], [5.262, 9.753, 6.782], [1.362, 9.98, 6.59], [8.335, 0.04, 6.314], [10.143, 5.045, 6.205], [2.144, 8.801, 15.744], [5.351, 8.254, 6.159], [8.526, 4.752, 13.926], [2.014, 10.204, 14.739], [2.798, 0.661, 8.418], [7.604, 6.546, 11.565], [8.011, 0.046, 10.818], [1.629, 2.642, 12.411], [9.176, 7.733, 6.003], [5.084, 4.227, 6.944], [10.095, 8.07, 7.299], [2.203, 3.553, 6.536], [0.196, 9.522, 7.655], [6.27, 3.27, 6.376], [4.989, 9.603, 8.369], [2.787, 0.963, 15.632], [9.394, 0.018, 7.569], [8.516, 1.556, 10.546], [4.412, 4.572, 9.991], [2.123, 1.965, 6.231], [3.888, 7.539, 10.855], [9.22, 9.57, 11.284], [5.771, 4.686, 10.889], [6.756, 10.362, 6.653], [8.835, 9.25, 5.385], [3.028, 8.82, 10.232], [7.006, 10.274, 12.071], [10.26, 2.956, 9.026], [2.582, 0.539, 6.818], [6.294, 7.138, 6.876], [4.146, 1.392, 12.194], [7.734, 7.048, 6.195], [3.476, 7.13, 12.338], [8.298, 4.232, 10.239], [7.318, 4.975, 11.292], [7.622, 4.196, 12.702], [8.734, 3.477, 14.928], [9.473, 1.279, 13.621], [10.331, 5.324, 7.807], [3.387, 3.5, 10.728], [0.831, 5.029, 10.276], [8.74, 2.832, 9.555], [7.737, 6.02, 14.576], [3.7, 4.014, 6.128], [6.062, 8.805, 9.296], [4.073, 10.012, 19.111], [1.817, 7.396, 23.108], [5.314, 0.712, 24.636], [0.066, 1.026, 22.809], [5.313, 3.52, 24.574], [8.68, 2.626, 20.862], [8.818, 2.145, 23.103], [7.213, 8.828, 20.572], [2.067, 0.746, 10.816], [1.814, 0.713, 24.631], [3.667, 3.458, 20.419], [6.189, 8.382, 13.807], [5.318, 8.773, 24.582], [5.318, 7.397, 23.112], [3.53, 1.956, 19.006], [1.654, 9.793, 20.114], [3.568, 10.061, 24.207], [10.304, 7.41, 18.83], [0.068, 10.063, 24.205], [5.256, 4.855, 20.279], [3.566, 1.027, 22.816], [8.817, 5.96, 24.633], [5.312, 5.959, 24.635], [7.071, 8.805, 22.631], [9.572, 7.069, 15.167], [0.066, 6.279, 22.814], [7.703, 8.314, 12.548], [5.347, 7.933, 20.954], [1.815, 5.959, 24.629], [3.566, 6.28, 22.813], [1.813, 3.52, 24.568], [7.066, 6.28, 22.82], [3.311, 4.609, 18.75], [3.56, 3.549, 22.618], [0.064, 4.809, 24.198], [6.418, 0.155, 17.536], [0.066, 8.8, 22.628], [0.315, 4.376, 19.044], [6.954, 3.753, 20.421], [3.562, 4.81, 24.2], [5.315, 2.145, 23.107], [9.136, 9.825, 19.955], [3.566, 7.387, 18.741], [7.068, 10.063, 24.212], [5.332, 2.35, 20.938], [1.815, 2.144, 23.1], [8.564, 6.661, 18.169], [1.82, 8.771, 24.577], [8.815, 3.521, 24.572], [0.061, 3.551, 22.615], [2.127, 0.52, 18.597], [5.23, 4.837, 18.064], [0.032, 8.537, 20.516], [7.218, 8.127, 18.696], [7.064, 3.554, 22.621], [7.067, 1.03, 22.822], [8.818, 8.772, 24.585], [1.811, 7.385, 20.974], [9.704, 5.683, 16.746], [7.065, 4.81, 24.204], [5.479, 1.104, 19.009], [3.455, 8.48, 20.396], [8.782, 7.506, 21.051], [8.821, 0.714, 24.633], [0.079, 2.954, 20.328], [0.319, 1.576, 18.89], [5.824, 6.381, 16.978], [4.524, 4.177, 16.25], [7.684, 5.128, 19.128], [3.575, 8.803, 22.626], [1.901, 2.534, 21.01], [8.818, 7.399, 23.113], [9.286, 8.452, 13.681], [5.342, 0.277, 13.757], [0.368, 0.003, 12.706], [1.622, 5.041, 12.347], [1.762, 1.469, 16.758], [8.619, 10.188, 17.744], [6.218, 3.025, 18.573], [9.151, 1.386, 16.225], [10.014, 5.402, 13.687], [1.706, 6.171, 18.013], [0.957, 7.759, 15.405], [8.623, 8.09, 16.557], [1.961, 9.366, 17.264], [3.408, 4.794, 13.988], [5.105, 6.397, 14.508], [4.149, 0.233, 16.032], [3.538, 7.971, 15.568], [10.487, 3.256, 16.898], [6.622, 0.152, 20.236], [5.091, 8.645, 17.351]]}, "structure_after_r2SCAN": {"cell_angstrom": [10.5, 10.5, 30.0], "elements": "O O O O O Si O Si O O O O Si O Si O Si O Si O O O O Si O Si Si Si O Si O O O Si O Si Si O Si Si O O Si O O Si O Si O O O O O O O Si Si O O O O Si O O O O O O Si O O Si O Hf O O O O Hf Hf O O Hf O O Hf O O Hf O Hf O O O O O Hf O Hf O O O O O O O Hf O O O Hf Hf Hf O O Hf O Hf Hf O O O Hf Hf Hf O O O O O O Hf Hf Hf O O Hf O O O O O O Hf O Pr Pr Pr O Pr O O O Pr O O O O Pr O O Pr O Pr", "tags": "00010111010101100110000000010110111000000010110111001100010111111011110112222121121122112121222212112222122121122112121222111122211211121111121211111111111111111111", "positions_angstrom": [[1.98, 3.914, 8.124], [7.871, 2.614, 8.242], [5.545, 5.747, 6.746], [5.4, 8.198, 10.656], [4.013, 0.08, 6.166], [3.3, 4.016, 15.344], [3.833, 6.119, 9.903], [8.516, 1.99, 14.782], [9.98, 6.447, 5.364], [6.988, 1.669, 14.566], [4.756, 4.007, 8.514], [3.2, 2.455, 14.803], [0.583, 4.335, 8.854], [7.271, 9.845, 9.582], [2.936, 2.111, 11.556], [0.914, 9.46, 9.104], [7.845, 2.907, 6.627], [1.946, 4.481, 16.132], [2.301, 10.152, 9.614], [8.814, 4.104, 6.106], [8.344, 1.584, 5.792], [6.611, 7.559, 8.423], [1.002, 4.284, 5.71], [5.262, 9.753, 6.782], [1.362, 9.98, 6.59], [8.335, 0.04, 6.314], [10.143, 5.045, 6.205], [2.284, 8.884, 15.67], [5.351, 8.254, 6.159], [8.656, 4.882, 13.875], [2.055, 10.276, 14.664], [2.798, 0.661, 8.418], [7.674, 6.646, 11.514], [8.049, 0.078, 10.804], [1.679, 2.641, 12.414], [9.176, 7.733, 6.003], [5.084, 4.227, 6.944], [10.095, 8.07, 7.299], [2.203, 3.553, 6.536], [0.196, 9.522, 7.655], [6.27, 3.27, 6.376], [4.989, 9.603, 8.369], [2.824, 1.066, 15.544], [9.394, 0.018, 7.569], [8.476, 1.616, 10.547], [4.462, 4.596, 9.992], [2.123, 1.965, 6.231], [3.876, 7.533, 10.8], [9.301, 9.664, 11.266], [5.824, 4.764, 10.885], [6.756, 10.362, 6.653], [8.835, 9.25, 5.385], [3.023, 8.818, 10.199], [7.074, 10.288, 12.076], [10.26, 2.956, 9.026], [2.582, 0.539, 6.818], [6.294, 7.138, 6.876], [4.168, 1.372, 12.218], [7.734, 7.048, 6.195], [3.412, 7.09, 12.258], [8.307, 4.306, 10.167], [7.381, 5.072, 11.252], [7.752, 4.314, 12.659], [8.799, 3.644, 14.938], [9.502, 1.468, 13.623], [10.331, 5.324, 7.807], [3.463, 3.526, 10.772], [0.852, 5.023, 10.266], [8.736, 2.873, 9.548], [7.886, 6.194, 14.476], [3.7, 4.014, 6.128], [6.068, 8.807, 9.303], [4.124, 10.129, 19.079], [1.839, 7.538, 23.05], [5.336, 0.855, 24.578], [0.088, 1.168, 22.751], [5.335, 3.662, 24.516], [8.702, 2.789, 20.794], [8.84, 2.288, 23.045], [7.24, 8.95, 20.502], [2.098, 0.76, 10.815], [1.836, 0.855, 24.573], [3.693, 3.575, 20.355], [6.308, 8.473, 13.82], [5.34, 8.915, 24.524], [5.34, 7.539, 23.054], [3.544, 2.062, 18.945], [1.684, 9.882, 20.015], [3.59, 10.204, 24.149], [10.355, 7.47, 18.808], [0.09, 10.206, 24.147], [5.284, 4.989, 20.296], [3.588, 1.169, 22.758], [8.839, 6.103, 24.575], [5.334, 6.101, 24.577], [7.093, 8.947, 22.572], [9.732, 7.184, 15.138], [0.088, 6.421, 22.755], [7.833, 8.371, 12.578], [5.384, 8.062, 20.897], [1.837, 6.102, 24.571], [3.588, 6.422, 22.755], [1.835, 3.662, 24.51], [7.088, 6.423, 22.762], [3.373, 4.745, 18.734], [3.582, 3.692, 22.56], [0.086, 4.951, 24.14], [6.413, 0.299, 17.448], [0.088, 8.942, 22.569], [0.323, 4.472, 18.974], [6.959, 3.885, 20.375], [3.584, 4.952, 24.141], [5.337, 2.288, 23.048], [9.196, 9.93, 19.888], [3.636, 7.472, 18.681], [7.09, 10.205, 24.153], [5.37, 2.471, 20.879], [1.837, 2.287, 23.042], [8.611, 6.79, 18.094], [1.842, 8.913, 24.519], [8.837, 3.664, 24.514], [0.083, 3.693, 22.557], [2.172, 0.619, 18.525], [5.324, 5.046, 18.066], [0.066, 8.636, 20.458], [7.256, 8.279, 18.603], [7.086, 3.696, 22.562], [7.089, 1.173, 22.764], [8.84, 8.914, 24.527], [1.845, 7.5, 20.924], [9.776, 5.78, 16.711], [7.087, 4.953, 24.146], [5.509, 1.229, 18.944], [3.49, 8.571, 20.317], [8.793, 7.625, 20.99], [8.843, 0.856, 24.575], [0.107, 3.048, 20.252], [0.349, 1.684, 18.808], [5.872, 6.564, 16.869], [4.611, 4.33, 16.257], [7.544, 5.297, 18.967], [3.597, 8.946, 22.568], [1.924, 2.668, 20.953], [8.84, 7.541, 23.055], [9.463, 8.577, 13.674], [5.46, 0.317, 13.754], [0.412, 0.173, 12.681], [1.724, 5.084, 12.326], [1.766, 1.517, 16.67], [8.607, 10.303, 17.7], [6.198, 3.165, 18.537], [9.134, 1.531, 16.226], [10.163, 5.49, 13.644], [1.726, 6.243, 17.943], [1.141, 7.756, 15.46], [8.784, 8.226, 16.52], [2.151, 9.442, 17.194], [3.494, 4.914, 14.008], [5.232, 6.46, 14.555], [4.196, 0.341, 15.926], [3.705, 8.126, 15.425], [10.548, 3.339, 16.852], [6.712, 0.287, 20.127], [5.093, 8.797, 17.299]]}, "notes_on_the_results": {"known_limit": "Where our DFT code holds a lanthanide's 4f shell in the core, it uses pslibrary's PAW files with an added f projector. That projector was set by agreement with VASP, so a repeat in VASP isn't wholly independent. "}, "run_times": ["melt and quench of 2 cells with the learned potential PET-MAD, 64 runs (164 atoms): 1,977 to 4,476 s each on 4 vCPUs (AMD EPYC, Intel Xeon).", "r²SCAN relaxation in our DFT code, 128 runs (164 atoms): 141 to 1,120 s each on 16 vCPUs (AMD EPYC, Intel Xeon).", "HSE06 single point in our DFT code, 4 runs (164 atoms): 504 to 854 s each on 16 vCPUs (AMD EPYC, Intel Xeon)."]}